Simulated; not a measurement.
{"formula": "Sr2Pd6ZnB", "space_group": "R-3m", "property": "Bader charges", "method": {"name": "r²SCAN, with Bader's analysis of the density", "program": "our DFT code", "known_error": "In our tests on over 100 crystals, our DFT code's and VASP's mean charges of an element differed by 0.01 e in the median, and by about 0.3 e at most, in perchlorates, where our DFT code's match a calculation with all the electrons."}, "notes": ["A Bader charge is not an oxidation state: in a salt it's usually smaller, and in an alloy it also counts how the atoms share the space.", "Our own script averages the atoms' charges, and gives any maximum of the density on a bond between two like atoms of a non-metal or metalloid to those atoms.", "Electrons between the atoms, as in an electride, count as an atom's unless the density has a maximum there."], "values": {"mean_charges_e": {"Sr": 1.39, "Pd": -0.52, "Zn": 0.13, "B": 0.21}, "mean_basin_volumes_Å3": {"Sr": 18.3, "Pd": 21.1, "Zn": 15.4, "B": 6.3}}, "structure": {"cell": {"a": 5.835, "c": 18.835}, "sites": [["Sr", "6c", 0, 0, 0.2789], ["Pd", "18h", 0.1593, 0.8407, 0.1068], ["Zn", "3a", 0, 0, 0], ["B", "3b", 0, 0, 0.5]], "relaxed_in": "r²SCAN", "starting_structure": "a calculated one from the Alexandria database"}, "ground_state": {"method": "r²SCAN", "program": "our DFT code", "energy_above_hull_meV_per_atom": 33, "magnetic_order": "none"}, "run_times": {"this_property": ["Our DFT code, r²SCAN single point with Bader charges (10 atoms, 675 k-points): 43 s on 4 vCPUs (AMD EPYC)."]}}